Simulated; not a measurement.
{"formula": "C5H9NO2", "space_group": "P2_12_12_1", "property": "relaxed structure and formation energy", "method": {"name": "r²SCAN+rVV10", "program": "dft", "known_error": "On molecular and organic crystals with hydrogen in our tests, none with a Hubbard U, it put 14 formation energies 0.1 eV per atom below their measured enthalpies, and made volumes 5% too small, on average. Its competing phases and elements may have used any of our builds. Put on one zero, their energies agreed within 0.13 meV per atom in nine of ten, but about one magnetic run in fifty ended in another state."}, "notes": ["The hull is built from a list of measured and predicted phases of these elements, in the same method. Most of those were relaxed by a learned potential and then loosely by DFT, which in a few left the potential's cell as it was.", "The formation energy leaves out zero-point energy, which matters with so much hydrogen, and in our tests those of compounds rich in N–H bonds lay 0.06 to 0.19 eV per atom below their measured enthalpies.", "The cohesive energy is relative to free atoms, and not to free molecules.", "An organic compound can lie far above the hull and still keep, since its bonds change only over high barriers.", "The groups are judged by their atoms' distances, and leave out bonds to metals.", "A label such as C1 counts that element's sites, in the structure's order.", "The formation energy is relative to graphite, H₂ molecules, O₂ molecules and N₂ molecules.", "In a crystal of molecules, the gap in r²SCAN+rVV10 was typically 35 to 45% narrower than by G₀W₀ in our tests."], "caution": "Some of these results are doubtful; see the notes after them.", "structure": {"cell": {"a": 5.149, "b": 8.139, "c": 13.188}, "sites": [["C", "4a", 0.1031, 0.1103, 0.3896], ["C", "4a", 0.0953, 0.788, 0.7684], ["C", "4a", 0.1216, 0.6651, 0.8544], ["C", "4a", 0.1474, 0.1194, 0.2751], ["C", "4a", 0.2143, 0.9523, 0.4336], ["H", "4a", -0.0038, 0.1384, 0.0233], ["H", "4a", -0.0052, 0.1907, 0.2383], ["H", "4a", 0.0677, 0.3708, 0.717], ["H", "4a", 0.0629, 0.1295, 0.6112], ["H", "4a", 0.0036, 0.9223, 0.0096], ["H", "4a", 0.1029, 0.6125, 0.0902], ["H", "4a", 0.0658, 0.73, 0.6948], ["H", "4a", 0.1525, -0.0025, 0.2408], ["H", "4a", 0.225, 0.5539, 0.8306], ["O", "4a", 0.1079, 0.8212, 0.4104], ["O", "4a", 0.2251, 0.2533, 0.4314], ["N", "4a", 0.0775, 0.0348, 0.9928]], "relaxed_in": "r²SCAN+rVV10", "before_relaxation": {"source": "a measured one from the Crystallography Open Database", "space_group": "P2_12_12_1", "cell": {"a": 5.478, "b": 8.057, "c": 13.642}, "sites": [["C", "4a", 0.117, 0.1045, 0.3887], ["C", "4a", 0.1235, 0.7776, 0.7698], ["C", "4a", 0.1317, 0.6669, 0.8565], ["C", "4a", 0.1539, 0.1147, 0.2786], ["C", "4a", 0.2285, 0.948, 0.4314], ["H", "4a", 0.009, 0.121, 0.016], ["H", "4a", 0.0142, 0.1653, 0.2467], ["H", "4a", 0.0238, 0.3445, 0.7298], ["H", "4a", 0.0319, 0.1471, 0.619], ["H", "4a", 0.032, 0.937, 0.01], ["H", "4a", 0.0585, 0.6048, 0.0973], ["H", "4a", 0.1281, 0.7136, 0.7096], ["H", "4a", 0.182, 0.0058, 0.2506], ["H", "4a", 0.2042, 0.5611, 0.8391], ["O", "4a", 0.1411, 0.8129, 0.4081], ["O", "4a", 0.224, 0.252, 0.4295], ["N", "4a", 0.0829, 0.035, 0.9904]]}}, "values": {"formation_energy_eV_per_atom": -0.362, "energy_above_hull_meV_per_atom": 142, "cohesive_energy_eV_per_atom": 4.48, "band_gap_eV": 5.08, "gap_is_direct": false, "least_direct_gap_eV": 5.22, "density_g_per_cm3": 1.38, "volume_Å3_per_atom": 8.13, "magnetic_order": "none", "covalent_groups_of_non_metals_per_formula_unit": {"C5H9NO2": 1}, "dimensions_of_bonding": 0, "is_polar": false, "nearest_neighbours_Å": {"H–N": 1.02, "C–H": 1.09, "C–O": 1.24}, "neighbours": {"C1": "1 H at 1.09 Å, 1 O at 1.43 Å and 2 C at 1.52 and 1.53 Å", "C2 and C4": "2 H at 1.09 Å (108 to 109° apart) and 2 C at 1.52 to 1.53 Å (C–C–C 102°)", "C3": "2 H at 1.09 and 1.10 Å (109° apart), 1 O at 1.45 Å and 1 C at 1.52 Å (O–C–C 106°)", "C5": "1 O at 1.24 Å, 1 N at 1.33 Å (O–C–N 125°) and 1 C at 1.52 Å", "H1 and H5": "1 N at 1.02 Å, facing 1 O at 1.81 to 1.97 Å (N–H···O 160 to 172°)", "H2, H3, H4, H6, H7, H8 and H9": "1 C at 1.09 to 1.10 Å", "O1": "1 C at 1.24 Å", "O2": "2 C at 1.43 and 1.45 Å (110° apart)", "N": "2 H at 1.02 Å (120° apart) and 1 C at 1.33 Å"}, "lowest_mixture_of_other_formulas": [{"formula": "NH3·H2O", "space_group": "Pbca", "share_of_atoms": 0.412, "formation_energy_eV_per_atom": -0.675}, {"formula": "C", "share_of_atoms": 0.265}, {"formula": "H2O", "space_group": "R-3", "share_of_atoms": 0.176, "formation_energy_eV_per_atom": -1.067, "structure_is_from": "the Materials Project"}, {"formula": "CH4", "space_group": "I-43m", "share_of_atoms": 0.147, "formation_energy_eV_per_atom": -0.258, "structure_is_from": "the Materials Project"}], "energy_above_that_mixture_meV_per_atom": 142}, "measured": ["Measured at an unlisted temperature: a = 5.478 Å, b = 8.057 Å and c = 13.642 Å (Acta Crystallographica E, 2007; COD 2212904). The relaxed volume is 8.2% smaller. In the measured cell, the relaxed fractional coordinates put every atom but H within 0.20 Å of its measured place, and every H within 0.42 Å. A measured place of H is often rough, above all where it was found with X-rays, which hardly see H and put it too near the atom that it is bonded to.", "Measured: volume 7.97 Å³/atom (diffraction).", "Measured: volume 8.85 Å³/atom (293 K, diffraction)."], "notes_on_the_results": {"notes": ["DFT reaches this structure both by itself and after a learned potential has taken the relaxation's first steps. No distortion of lower symmetry was looked for, except any that an order of spins or orbitals brings, so the crystal may be unstable against one.", "Its volume ends 8% smaller and its cell's a ends 6% shorter than in the measured structure from which it began. The calculation leaves out thermal and zero-point expansion.", "The strongest bonds, judged by their lengths, form separate C₅H₉O₂N groups, and the shortest contact between those is H–O at 1.81 Å. Between atoms other than H it is O–N at 2.82 Å.", "Another structure of this formula, a measured one (COD 2235040) in space group P2_1/c, made of separate C₅H₉O₂N molecules whose atoms are bonded differently, lies 1 meV per atom below the crystal, which counts as a tie, and its volume is about 4% larger.", "The relaxed crystal is itself among the listed phases, and the Materials Project or the COD lists a sample in its space group.", "No moments survive from a start with parallel spins.", "The band gap is indirect, from Γ to the zone-boundary point k = (0.5, 0, 0.5). The least direct gap lies at a point near k = (0.35, 0, 0). Here k is in the reciprocal axes of the conventional cell."]}, "run_times": {"relaxation_and_ground_state": ["The learned potential PET-MAD, first guess at the structure, which DFT may not use (68 atoms): 45 s on 4 vCPUs (AMD EPYC).", "r²SCAN+rVV10 single point, 2 runs (68 atoms, 24 k-points, spin-polarised): 3 s each on one H100 GPU.", "r²SCAN+rVV10 relaxation (68 atoms, 24 k-points, 15 steps): 2.8 min on 4 vCPUs (Intel Xeon 6975P-C).", "r²SCAN+rVV10 relaxation, 3 runs (68 atoms): from 10 s (24 k-points, 2 steps) to 32 s (12 k-points, 7 steps) on 16 vCPUs, summing to 58 s.", "r²SCAN+rVV10 relaxation (68 atoms, 12 k-points, 12 steps): 7 s on one H100 GPU.", "r²SCAN+rVV10 single point with band energies (68 atoms, 24 k-points, bands at 43 k-points): 27 s on 16 vCPUs (AMD EPYC).", "r²SCAN+rVV10 single point with band energies (68 atoms, 24 k-points, bands at 16 k-points): 3 s on one H100 GPU.", "Together these used 37 vCPU-minutes and 17 s of an H100."]}}